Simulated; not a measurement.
{"formula": "Li6TiI8", "space_group": "R-3m", "property": "electric field gradients and quadrupole couplings", "method": {"name": "r²SCAN+U+rVV10 (U = 1.4 eV on Ti)", "program": "dft", "known_error": "In our tests on 74 crystals, none a known magnet or with a U, 83 quadrupole couplings lay typically 10% from the measured ones, but small ones can be far off, and in four salts with nearly degenerate d orbitals Fe's Mössbauer splittings were mostly 1.6 to 3 times too large."}, "notes": ["The gradients are for atoms at rest. Vzz is the tensor's principal value of largest size. A coupling is the size of eQVzz/h, for the isotope's tabulated quadrupole moment Q (Stone, IAEA, INDC(NDS)-0833, 2021). A site's number counts its element's sites in the structure's order.", "Spin–orbit coupling is left out, which can move the gradients at and beside I. In our tests it moved some heavy elements' by next to nothing, and Bi's in Bi₂Se₃ by over half.", "The gradients are those of the magnetic state, whose order, uneven filling of the orbitals or slight distortion can give a site a gradient or an asymmetry that the structure's symmetry forbids. Where it makes a site's atoms differ, the largest is given. An NQR line leaves out the hyperfine field of that order, which would split it.", "The remaining notes are on the crystal's structure and ground state.", "In our tests on five chlorides and bromides, the gap in r²SCAN with a U was up to 1.5 eV too narrow.", "r²SCAN+U+rVV10 can choose the wrong magnetic order, or give one to a crystal that really has none.", "With a U, an order of the d orbitals can distort a crystal far more than it really does."], "caution": "The crystal's structure or ground state is in some doubt; see the notes after the results.", "structure": {"cell": {"a": 8.44, "c": 20.602}, "sites": [["Li", "9d", 0.5, 0, 0.5], ["Li", "9e", 0.5, 0, 0], ["Ti", "3a", 0, 0, 0], ["I", "6c", 0, 0, 0.2498], ["I", "18h", 0.1649, 0.8351, 0.0821]], "relaxed_in": "r²SCAN+U+rVV10 (U = 1.4 eV on Ti)", "starting_structure": "a calculated one from the Open Quantum Materials Database"}, "values": {"sites": {"Li1": {"Vzz_1e21_V_per_m2": 0.005, "asymmetry": 0.03, "isotope": "7Li", "quadrupole_coupling_size_MHz": 0.0052, "highest_NQR_line_MHz": 0.0026}, "Li2": {"Vzz_1e21_V_per_m2": 0.0}, "Ti": {"Vzz_1e21_V_per_m2": 4.24, "asymmetry": 0.01, "isotope": "49Ti", "quadrupole_coupling_size_MHz": 25.3, "highest_NQR_line_MHz": 5.42}, "I1": {"Vzz_1e21_V_per_m2": -0.01, "asymmetry": 0.43, "Vzz_axis": "at 52° to its shortest bond (to Li)", "isotope": "127I", "quadrupole_coupling_size_MHz": 0.17, "highest_NQR_line_MHz": 0.049}, "I2": {"Vzz_1e21_V_per_m2": 3.09, "asymmetry": 0.53, "Vzz_axis": "towards a neighbouring Ti", "isotope": "127I", "quadrupole_coupling_size_MHz": 51.3, "highest_NQR_line_MHz": 14.7}}}, "ground_state": {"method": "r²SCAN+U+rVV10", "program": "dft", "energy_above_hull_meV_per_atom": 2, "magnetic_order": "antiferromagnetic", "kind_of_order_is_decided_in_this_method": false}, "notes_on_the_results": {"notes": ["By Löwdin's projections, I1's p orbital along the axis of Vzz holds 1.90 electrons, and the two across it 1.90 each on average; I2's p orbital along the axis of Vzz holds 1.83 electrons, and the two across it 1.89 each on average. These counts move charge from anions to cations, so they compare only between sites with like neighbours, and to about 0.03 electron. In our tests an imbalance of under 0.2 electron followed the gradient poorly.", "At Li2, Vzz is under 0.005 in size, and is counted as zero.", "The remaining notes are on the crystal's structure and ground state.", "The crystal's structure is within 0.1 Å of space group Fm-3m.", "The crystal's relaxation began in space group Fm-3m with 15 atoms in the primitive cell, and didn't keep that symmetry.", "The magnetic order is undecided, since the lowest states are too close to rank with confidence. The spins lie 8.4 Å or more apart and hardly couple, so they would be paramagnetic at all but the lowest temperatures.", "The gap depends on the order: in r²SCAN+U+rVV10 and on the same k-points, another state, with a net moment of 2.0 μB per formula unit, has a gap that is 0.11 eV narrower.", "The electrons with a U may settle in several states, and this is the lowest that a search found in this cell."]}, "run_times": {"this_property": ["r²SCAN+U+rVV10 single point with electric field gradients (30 atoms, 64 k-points, spin-polarised): 75 s on 16 vCPUs (Intel Xeon).", "r²SCAN+U+rVV10 single point (30 atoms, 64 k-points, spin-polarised): 74 s on 16 vCPUs (Intel Xeon).", "Together these used 40 vCPU-minutes."]}}